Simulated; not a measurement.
{"formula": "Sr3MoN4", "space_group": "C2/c", "property": "band gap", "method": {"name": "HSE06, without phonons or spin–orbit coupling, but for the values that name the coupling", "program": "dft", "known_error": "In our tests on 150 semiconductors to which it gave 1 to 4 eV, HSE06 missed the measured gap by 0.3 eV on average, and was up to about 1 eV too narrow in ionic ones."}, "notes": ["Coordinates of k are in the reciprocal axes of the conventional cell."], "structure": {"cell": {"a": 17.855, "b": 10.307, "c": 9.899, "beta": 98}, "sites": [["Sr", "4e", 0, 0.0136, 0.25], ["Sr", "8f", 0.0219, 0.3392, 0.588], ["Sr", "8f", 0.1537, 0.2344, 0.0998], ["Sr", "8f", 0.1773, 0.1279, 0.4542], ["Sr", "8f", 0.1859, 0.4651, 0.7983], ["Mo", "4e", 0, 0.3346, 0.25], ["Mo", "8f", 0.1758, 0.1479, 0.7882], ["N", "8f", 0.0505, 0.2224, 0.3776], ["N", "8f", 0.065, 0.4335, 0.1568], ["N", "8f", 0.0978, 0.2536, 0.8359], ["N", "8f", 0.1396, 0.0023, 0.6921], ["N", "8f", 0.2348, 0.2468, 0.684], ["N", "8f", 0.2396, 0.0947, 0.9432]], "relaxed_in": "r²SCAN", "starting_structure": "a measured one from the Crystallography Open Database"}, "values": {"band_gap_eV": 3.01, "gap_type": "direct", "valence_top_at": "Γ", "conduction_bottom_at": "Γ", "least_direct_gap_eV": 3.01, "band_gap_with_spin_orbit_eV": 3.01}, "ground_state": {"method": "r²SCAN", "program": "dft", "energy_above_hull_meV_per_atom": 0, "band_gap_eV": 2.35, "magnetic_order": "none"}, "notes_on_the_results": {"notes": ["The valence bands are as high at a point near k = (0, 0.4, 0), to within 0.01 eV.", "Spin–orbit coupling doesn't change the gap in r²SCAN on this structure, and so is taken not to change HSE06's."]}, "run_times": {"this_property": ["HSE06 single point with band energies (48 atoms, 15 k-points, bands at 5 k-points): 74 s on 32 vCPUs (AMD EPYC).", "r²SCAN+SOC single point with band energies (48 atoms, 18 k-points, with a search for the band edges over many further k-points): 2.0 min on 16 vCPUs (AMD EPYC).", "Together these used 72 vCPU-minutes.", "Of these, the runs added for a study of the band edges with spin–orbit coupling (methods run: r²SCAN+SOC) used 32 vCPU-minutes.", "A calculation may also rest on runs that weren't added for it."]}}